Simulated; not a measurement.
{"formula": "Rb3Co2PaO6", "space_group": "C2/m", "property": "relaxed structure and formation energy", "method": {"name": "r²SCAN+U (U = 2.3 eV on Co)", "program": "dft", "known_error": "On oxides and halides with a U in our tests, it missed measured formation enthalpies by 0.03 eV per atom and volumes by 1% on average."}, "notes": ["A learned potential took the relaxation's first steps, and DFT finished it. No distortion of lower symmetry was looked for, except any that an order of spins or orbitals brings, so the crystal may be unstable against one.", "The values with spin–orbit coupling rest on a further run, with no atom moved and the spins started along c. All the others leave it out. With Pa to Cm we haven't tested the coupling's effect on the formation energy against measurement, and it can differ much between functionals and between programs.", "The hull is built from a list of measured and predicted phases of these elements, in the same method. Most of those were relaxed by a learned potential and then loosely by DFT, which in a few left the potential's cell as it was.", "The energies of the metals with a U, and of O₂, F₂ and Cl₂, each have a shift that is fitted to measured formation enthalpies.", "A label such as Rb1 counts that element's sites, in the structure's order.", "The formation energy is relative to bcc Rb, Co's fitted energy, tetragonal Pa and O₂'s fitted energy.", "Our list of phases has no other structure of this formula, so none was compared.", "Few compounds of Pa have been made, so a missing competing phase is likelier than usual.", "Protactinium has no stable isotope, so this crystal is radioactive.", "In our tests on oxides, the gap in r²SCAN with a U missed measured ones by 0.5 eV on average, and was about as often too wide as too narrow.", "r²SCAN+U can choose the wrong magnetic order, or give one to a crystal that really has none."], "caution": "Some of these results are doubtful; see the notes after them.", "structure": {"cell": {"a": 5.702, "b": 9.924, "c": 6.705, "beta": 106.24}, "sites": [["Rb", "2a", 0, 0, 0], ["Rb", "4g", 0, 0.3266, 0], ["Co", "4h", 0, 0.1668, 0.5], ["Pa", "2d", 0, 0.5, 0.5], ["O", "4i", 0.2278, 0, 0.6762], ["O", "8j", 0.225, 0.3343, 0.6733]], "relaxed_in": "r²SCAN+U (U = 2.3 eV on Co)", "before_relaxation": {"source": "a calculated one from the Alexandria database", "space_group": "C2/m", "cell": {"a": 5.75, "b": 10.042, "c": 6.756, "beta": 106.19}, "sites": [["Rb", "2a", 0, 0, 0], ["Rb", "4g", 0, 0.3263, 0], ["Co", "4h", 0, 0.1671, 0.5], ["Pa", "2d", 0, 0.5, 0.5], ["O", "4i", 0.2307, 0, 0.6772], ["O", "8j", 0.2251, 0.3354, 0.6728]]}}, "values": {"formation_energy_eV_per_atom": -2.109, "energy_above_hull_meV_per_atom": 101, "band_gap_eV": 2.92, "gap_is_direct": true, "least_direct_gap_eV": 2.92, "density_g_per_cm3": 6.39, "volume_Å3_per_atom": 15.18, "magnetic_order": "ferromagnetic", "kind_of_order_is_decided_in_this_method": false, "net_moment_μB_per_formula_unit": 6.0, "formation_energy_with_spin_orbit_eV_per_atom": -2.119, "band_gap_with_spin_orbit_eV": 2.82, "dimensions_of_bonding": 3, "is_polar": false, "nearest_neighbours_Å": {"Co–O": 2.2, "Pa–O": 2.2, "Rb–O": 2.81}, "neighbours": {"Rb1": "6 O (2 at 2.82 and 4 at 2.84 Å)", "Rb2": "6 O (2 at 2.81, 2 at 2.83 and 2 at 2.86 Å)", "Co": "6 O (2 at 2.20, 2 at 2.22 and 2 at 2.23 Å) [CoO₆ octahedron, angles 83 to 97°]", "Pa": "6 O (2 at 2.20 and 4 at 2.21 Å) [PaO₆ octahedron, angles 84 to 96°]", "O1": "1 Pa at 2.20 Å, 2 Co at 2.23 Å and 3 Rb (1 at 2.82 and 2 at 2.86 Å)", "O2": "2 Co at 2.20 and 2.22 Å, 1 Pa at 2.21 Å and 3 Rb (1 at 2.81, 1 at 2.83 and 1 at 2.84 Å)"}, "shortest_distances_of_other_pairs_Å": {"Rb–Rb": 3.23, "Co–Co": 3.29, "Co–Pa": 3.3, "Rb–Co": 3.71, "Rb–Pa": 3.74}, "lowest_mixture_of_other_formulas": [{"formula": "Rb3PaO4", "space_group": "P2/c", "share_of_atoms": 0.667, "formation_energy_eV_per_atom": -2.698, "structure_is_by_analogy": true}, {"formula": "CoO", "space_group": "P6_3mc", "share_of_atoms": 0.333, "formation_energy_eV_per_atom": -1.233, "structure_is_from": "the Materials Project"}], "energy_above_that_mixture_meV_per_atom": 101}, "notes_on_the_results": {"notes": ["Another state ties with parallel spins, which are shown by convention.", "Through its 6 O, Co shares edges with 3 Co and 3 Pa. Through its 6 O, Pa shares edges with 6 Co. That count leaves out Rb.", "The CoO in the mixture lies 4 meV per atom below its usual form, which is in space group Fm-3m (COD 1533087).", "The magnetic order is undecided, since the lowest states are too close to rank with confidence.", "Occupations of the d shells' natural orbitals, out of 1 for each spin, with U = 2.3 eV on Co: Co, majority 1.00 × 5 and minority 0.99 × 2, 0.12 × 2, 0.03.", "The electrons with a U may settle in several states, and this is the lowest that a search found in this cell.", "The band gap is direct, at Γ. Both edges of the gap belong to the minority spin."]}, "run_times": {"relaxation_and_ground_state": ["The learned potential PET-OMat, first guess at the structure, which DFT may not use (12 atoms): 13 s on 4 vCPUs (Intel Xeon).", "r²SCAN+U single point, 18 runs: from 7 s (12 atoms, 40 k-points, light settings) to 44 s (12 atoms, 48 k-points, spin-polarised) on 4 vCPUs, summing to 7.4 min.", "r²SCAN+U single point, 8 runs (spin-polarised): from 6 s (24 atoms, 18 k-points, light settings) to 63 s (24 atoms, 120 k-points) on 16 vCPUs, summing to 3.0 min.", "r²SCAN+U search for the lowest filling of the orbitals, 2 runs (12 atoms, 18 k-points, spin-polarised, light settings): 21 s to 3.0 min each on 4 vCPUs (Intel Xeon).", "r²SCAN+U relaxation (12 atoms, 48 k-points, spin-polarised, 7 steps): 58 s on 16 vCPUs (Intel Xeon).", "r²SCAN+U single point with band energies, 2 runs (12 atoms, 240 k-points, spin-polarised): 17 s (bands at 111 k-points) and 22 s (bands at 10 k-points) on 16 vCPUs.", "r²SCAN+U single point with band energies (12 atoms, 40 k-points, bands at 15 k-points, spin-polarised): 39 s on 4 vCPUs (Intel Xeon).", "r²SCAN+U+SOC single point with band energies (12 atoms, 40 k-points, bands at 15 k-points): 59 s on 16 vCPUs (Intel Xeon).", "Together these used 2.3 vCPU-hours."]}}